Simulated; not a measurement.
{"formula": "Tl2Ge2Se5", "space_group": "C2/c", "property": "effective masses", "method": {"name": "r²SCAN+rVV10 without spin–orbit coupling or phonons, as the bare bands' conductivity masses, averaged over each edge's carriers at 300 K", "program": "The DFT code and BoltzTraP2 26.3.1", "known_error": "In our tests against HSE06 with spin–orbit coupling, r²SCAN's mean masses were 8% off for the electrons of 12 semiconductors and 13% off for the holes of nine, which were mostly too light."}, "notes": ["A carrier's mass is the harmonic mean over directions.", "The distance to the next band is the least at one k-point, among the states within 0.1 eV of the edge.", "Spin–orbit coupling on its heavy atoms can change the masses markedly.", "Coordinates of k are in the reciprocal axes of the conventional cell.", "The remaining notes are on the crystal's structure and ground state.", "The gap in r²SCAN+rVV10 is typically 20 to 30% too narrow, by our tests."], "values": {"electron_mass_mₑ": 1.0, "electron_masses_by_direction_mₑ": {"at 2° from the normal to the bc plane": 0.82, "along b": 0.87, "at 2° from c": 2.0}, "electron_density_of_states_mass_mₑ": 2.6, "effective_density_of_conduction_states_at_300_K_per_cm3": 1e+20, "conduction_bottom_at": "zone-boundary point k = (0.5, 0.5, 0)", "distance_to_the_next_conduction_band_eV": 0.05, "hole_mass_mₑ": 1.3, "hole_masses_by_direction_mₑ": {"along b": 0.89, "at 7° from c": 1.6, "at 7° from the normal to the bc plane": 2.0}, "hole_density_of_states_mass_mₑ": 1.9, "effective_density_of_valence_states_at_300_K_per_cm3": 6.6e+19, "valence_top_at": "near k = (0.15, 0, 0.28)", "distance_to_the_next_valence_band_eV": 0.03}, "structure": {"cell": {"a": 15.604, "b": 15.494, "c": 9.002, "beta": 107.2}, "sites": [["Tl", "8f", 0.1397, 0.0601, 0.0962], ["Tl", "8f", 0.1727, 0.3685, 0.405], ["Ge", "8f", 0.068, 0.2022, 0.6104], ["Ge", "8f", 0.1079, 0.375, 0.913], ["Se", "4e", 0, 0.5307, 0.25], ["Se", "4e", 0, 0.8953, 0.25], ["Se", "8f", 0.0458, 0.2843, 0.0663], ["Se", "8f", 0.1209, 0.1225, 0.4431], ["Se", "8f", 0.1846, 0.287, 0.7739], ["Se", "8f", 0.217, 0.4568, 0.0834]], "relaxed_in": "r²SCAN+rVV10", "starting_structure": "a measured one from the Crystallography Open Database"}, "ground_state": {"method": "r²SCAN+rVV10", "program": "dft", "energy_above_hull_meV_per_atom": 0, "magnetic_order": "none"}, "run_times": {"this_property": ["r²SCAN+rVV10 single point with band energies, 2 runs (36 atoms, 12 k-points): 38 s (bands at 1 k-point) and 82 s (bands at 18 k-points) on 4 vCPUs (Intel Xeon).", "r²SCAN+rVV10 single point with band energies, 4 runs (36 atoms, 12 k-points): from 2.0 min (bands at 132 k-points) to 3.9 min (bands at 320 k-points) on 16 vCPUs, summing to 11 min.", "r²SCAN+rVV10 single point with band energies (36 atoms, 12 k-points, bands at 320 k-points): 10 s on one H100 GPU.", "BoltzTraP2, band interpolation and Boltzmann transport (36 atoms, 14 bands, 605 irreducible k-points): 8 s on 4 vCPUs (Intel Xeon).", "Together these used 3.2 vCPU-hours and 10 s of an H100."]}}